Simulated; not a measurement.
{"formula": "Ge3TeSe2", "space_group": "P3m1", "property": "band gap", "method": {"name": "HSE06, without phonons or spin–orbit coupling, but for the values that name the coupling", "program": "dft"}, "notes": ["HSE06's band edges were sought on its k-mesh, at points where the ground state's bands lie at or near their edges, and where its own levels pointed to a narrower gap. So a place that symmetry doesn't fix is usually taken from those bands, and is only rough.", "The change that spin–orbit coupling makes to the gap is from HSE06 made self-consistent with it.", "In our tests on 16 gaps under 4 eV, HSE06 with the coupling was 0.2 eV narrower than measured on average, and it can be 1 eV narrower in an ionic crystal.", "Coordinates of k are in the reciprocal axes of the conventional cell."], "values": {"band_gap_eV": 0.69, "gap_type": "indirect", "valence_top_at": "near k = (0, 0.07, 0.15)", "conduction_bottom_at": "L", "least_direct_gap_eV": 0.82, "least_direct_gap_at": "L", "band_gap_with_spin_orbit_eV": 0.56, "least_direct_gap_with_spin_orbit_eV": 0.8}, "structure": {"cell": {"a": 4.007, "c": 10.456}, "sites": [["Ge", "1a", 0, 0, 0], ["Ge", "1b", "1/3", "2/3", 0.323], ["Ge", "1c", "2/3", "1/3", 0.6801], ["Te", "1a", 0, 0, 0.4702], ["Se", "1b", "1/3", "2/3", 0.8038], ["Se", "1c", "2/3", "1/3", 0.1246]], "relaxed_in": "r²SCAN+rVV10", "starting_structure": "a calculated one from the Open Quantum Materials Database"}, "ground_state": {"method": "r²SCAN+rVV10", "program": "dft", "energy_above_hull_meV_per_atom": 55, "band_gap_eV": 0.53, "band_gap_with_spin_orbit_eV": 0.41, "magnetic_order": "none"}, "notes_on_the_results": {"on_the_method": {"known_error": "In our tests on 27 semiconductors to which it gave under 1 eV, HSE06 missed the measured gap by 0.2 eV on average."}}, "run_times": {"this_property": ["HSE06 single point with band energies, 3 runs (6 atoms): from 16 s (36 k-points, bands at 4 k-points) to 67 s (144 k-points, bands at 5 k-points) on 16 vCPUs (AMD EPYC), summing to 2.4 min.", "HSE06+SOC single point with band energies (6 atoms, 36 k-points, bands at 4 k-points): 86 s on 16 vCPUs (AMD EPYC).", "Together these used 61 vCPU-minutes."]}}